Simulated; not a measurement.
{"formula": "TlInGa2Cl8", "space_group": "P-3", "property": "band gap", "method": {"name": "HSE06, without phonons or spin–orbit coupling, but for the values that name the coupling", "program": "dft", "known_error": "In our tests on ten halides of Tl or Pb, HSE06 without spin–orbit coupling missed the measured gap by 0.3 eV on average, either way."}, "notes": ["The change that spin–orbit coupling makes to the gap is from HSE06 made self-consistent with it.", "In our tests on five halides of Tl or Pb, HSE06's gap with the coupling was 0.4 to 1.0 eV narrower than the measured one."], "values": {"band_gap_eV": 4.6, "gap_type": "direct", "valence_top_at": "A", "conduction_bottom_at": "A", "least_direct_gap_eV": 4.6, "band_gap_with_spin_orbit_eV": 4.34, "gap_type_with_spin_orbit": "indirect", "least_direct_gap_with_spin_orbit_eV": 4.43}, "structure": {"cell": {"a": 6.306, "c": 10.409}, "sites": [["Tl", "1a", 0, 0, 0], ["In", "1b", 0, 0, 0.5], ["Ga", "2d", "1/3", "2/3", 0.2106], ["Cl", "2d", "1/3", "2/3", 0.0015], ["Cl", "6g", 0.0041, 0.3394, 0.2774]], "relaxed_in": "r²SCAN+rVV10", "starting_structure": "a calculated one from the Alexandria database"}, "ground_state": {"method": "r²SCAN+rVV10", "program": "dft", "energy_above_hull_meV_per_atom": 28, "band_gap_eV": 3.96, "band_gap_with_spin_orbit_eV": 3.68, "magnetic_order": "none"}, "run_times": {"this_property": ["HSE06 single point with band energies, 2 runs (12 atoms): 14 s (12 k-points, bands at 1 k-point) and 35 s (18 k-points, bands at 5 k-points) on 16 vCPUs (Intel Xeon).", "HSE06+SOC single point with band energies (12 atoms, 12 k-points, bands at 1 k-point): 96 s on 16 vCPUs (Intel Xeon).", "Together these used 39 vCPU-minutes."]}}